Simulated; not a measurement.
{"material": "amorphous Si₆₂Al₂₇Ca₁₁ oxynitride with 37% N", "nominal_atomic_percent": {"Al": 10.88, "Ca": 4.43, "N": 22.09, "O": 37.61, "Si": 24.99}, "how_its_cells_were_made": "The learned potential PET-MAD-S 1.6 cooled 6 melts of about 101 atoms (starting temperature 3600 to 4200 K) at 79 to 93 K/ps, with its pressure corrected to DFT's, to 45% of their starting temperature, and then to 300 K in a few ps. VASP, in r²SCAN+rVV10 without spin, then relaxed each glass's atoms and volume at 0 K. Springs kept the hot anions from pairing. So fast a quench leaves more disorder than a real glass has, and the composition may really crystallise or unmix.", "cell": "Number 2 of 6. One cell's values scatter about the glass's.", "atoms_in_the_cell": {"Al": 11, "Ca": 4, "N": 21, "O": 37, "Si": 24}, "structure": {"method": "A learned potential's quench, last relaxed in r²SCAN+rVV10 by our DFT code.", "cubic_cell_side_angstrom": 10.462, "positions_angstrom": {"Al": [[6.57, 3.9, 2.17], [3.46, 9.01, 6.85], [10.19, 6.69, 3.49], [5.06, 6.17, 2.36], [9.11, 7.89, 7.14], [0.2, 2.23, 8.58], [2.47, 10.29, 0.67], [2.88, 7.65, 3.13], [3.07, 7.43, 0.59], [2.84, 4.26, 7.78], [6.25, 10.37, 5.84]], "Ca": [[5.42, 9.74, 2.29], [9.24, 1.06, 5.62], [1.2, 4.66, 0.68], [10.22, 4.49, 6.04]], "N": [[0.94, 0.15, 1.63], [1.65, 3.67, 4.56], [6.17, 6.64, 5.72], [0.32, 0.39, 7.43], [6.83, 0.79, 9.76], [5.64, 5.04, 0.78], [1.84, 8.62, 6.0], [8.53, 7.45, 3.12], [6.05, 6.11, 8.63], [3.53, 5.15, 9.29], [4.76, 7.76, 3.44], [6.28, 5.25, 3.29], [6.87, 9.34, 4.38], [4.01, 3.08, 6.94], [2.98, 0.31, 6.68], [4.11, 0.83, 0.81], [8.61, 5.97, 7.4], [2.08, 5.48, 6.59], [10.36, 8.16, 8.48], [9.9, 8.22, 0.93], [0.95, 0.87, 4.8]], "O": [[5.65, 1.48, 5.44], [7.4, 8.2, 7.47], [10.36, 4.05, 8.3], [9.17, 3.24, 4.54], [8.83, 1.1, 1.26], [3.04, 8.86, 1.63], [9.44, 9.83, 3.24], [5.48, 2.52, 2.34], [6.44, 4.0, 5.77], [7.47, 9.31, 1.13], [4.22, 4.81, 4.78], [0.02, 6.59, 5.24], [5.15, 2.9, 9.9], [9.92, 5.9, 9.94], [9.34, 10.27, 9.63], [0.25, 2.54, 2.54], [0.41, 2.32, 10.41], [7.53, 6.8, 0.52], [10.3, 5.11, 2.73], [1.67, 9.87, 9.62], [9.23, 8.81, 5.59], [4.32, 0.85, 8.64], [8.93, 2.06, 8.21], [7.89, 4.51, 9.64], [3.31, 3.53, 1.09], [8.27, 3.59, 2.02], [6.45, 2.52, 7.76], [2.91, 1.78, 3.03], [3.28, 6.28, 1.92], [2.02, 2.58, 8.25], [2.36, 6.46, 4.4], [3.8, 7.58, 7.77], [0.99, 8.02, 3.01], [4.98, 9.09, 5.91], [1.58, 6.97, 10.4], [4.54, 7.57, 10.23], [7.49, 0.3, 7.01]], "Si": [[9.15, 5.06, 8.74], [10.42, 1.47, 1.25], [5.59, 2.77, 6.42], [0.26, 9.81, 8.76], [1.43, 10.41, 6.13], [5.82, 5.18, 4.87], [2.66, 4.87, 5.05], [1.58, 2.14, 3.96], [5.16, 1.29, 9.93], [6.8, 5.63, 10.1], [1.53, 6.98, 5.81], [9.49, 3.68, 3.05], [3.97, 2.19, 1.89], [0.08, 7.41, 9.98], [6.98, 6.64, 7.28], [7.49, 1.39, 8.21], [8.12, 0.1, 0.19], [3.31, 1.66, 7.59], [4.37, 4.2, 10.43], [8.48, 8.82, 4.15], [8.32, 7.86, 1.45], [5.73, 8.05, 4.82], [0.15, 9.24, 2.21], [4.44, 6.65, 8.88]]}}, "density": {"method": "The volume that VASP's r²SCAN+rVV10 gave after the learned potential's quench.", "known_error": "It was 4% from the measured density (root mean square) in 45 oxide glasses and dense films.", "g_per_cm3": 2.93}, "thermal_conductivity": {"method": "Calculated by the harmonic theory of Allen and Feldman, in r²SCAN+rVV10 without spin, by our plane-wave PAW DFT code. That relaxed the cell's atoms again at its volume, to 0.003 eV/Å, and found its force constants by perturbation theory, at 500 eV and Γ. They were interpolated to 4×4×4 wavevectors, with the long-ranged forces of the Born charges. A mode's diffusivity sums its couplings to the others by the heat flux, and we gave that sum's delta function a Gaussian's standard deviation of 1.6 meV, which is four spacings of the lower half of the modes. The modes have Bose–Einstein statistics, and the structure is frozen at every temperature. Anharmonicity, the long free paths of sound waves, any electrons' heat and a film's interfaces are left out.", "known_error": "It usually reads low, and it failed its check on films. For about 55 bulk oxide glasses at room temperature, it gave a median 0.8 of the measured value, and 0.65 to 1.1 for eight in ten. About a quarter of those were measured as diffusivities, which we multiplied by our own heat capacities. For 19 oxide and nitride films the median was 0.8 too, but that range was 0.5 to 1.6, and it predicted the changes between one laboratory's films no better than assuming none. In–Zn and In–Ga–Zn oxides read 0.45 to 0.75, and no oxide of Hf or Zr could be checked. Other temperatures are nearly unchecked, and the cold values can be much lower still, as Si₃N₄'s was at 100 K.", "at_300_k_w_per_m_k": 1.11, "along_x_y_and_z_at_300_k_w_per_m_k": [1.1, 1.15, 1.08], "by_temperature_w_per_m_k": {"100 K": 0.463, "150 K": 0.704, "200 K": 0.882, "250 K": 1.01, "300 K": 1.11, "400 K": 1.24, "500 K": 1.32, "600 K": 1.37}}, "dielectric_response": {"method": "Perturbation theory in r²SCAN+rVV10 by our DFT code, on a shifted 2×2×2 mesh, with the ions' part from the harmonic modes at Γ. One soft mode can dominate that part in a cell.", "known_error": "These weren't themselves checked against measurements. In 356 oxide cells both constants were a median 2% above those of a method in VASP, whose static constant erred by about 25% against measured oxides. That one was 1.6 to 1.8 times too high for five of nine films with much La or Zr, and only 0.4 to 0.6 of the four highest measured constants, those of Nb₂O₅, SrTa₂O₆, LaLuO₃ and a bismuth borate.", "electronic_dielectric_constant": 3.14, "static_dielectric_constant": 8.05, "mean_born_charges_e": {"Al": 2.75, "Ca": 2.42, "N": -2.22, "O": -1.89, "Si": 3.19}}, "run_times": ["r²SCAN+rVV10 relaxation, perturbation theory with a field and Allen–Feldman sums in our DFT code (97 atoms): 331 s on 16 vCPUs (AMD EPYC)."]}